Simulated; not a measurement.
{"formula": "NaGaH3BP2O10", "space_group": "C2/c", "property": "spin–orbit splittings at the band edges", "method": {"name": "r²SCAN with spin–orbit coupling", "program": "dft", "known_error": "In our tests on 11 semiconductors with no atom heavier than tellurium, r²SCAN's split-off energies were typically 5% under the measured ones (in Carrier and Wei, arXiv:cond-mat/0403409), while its gaps are usually too narrow, and its spin splittings have had only one test against measurement (Sakano et al., arXiv:1205.3005)."}, "notes": ["The bands, and so the gap, were made self-consistent with spin–orbit coupling, with no atom moved.", "The crystal has an inversion, which with time reversal keeps every level twofold, so no band's spins are split.", "Coordinates of k are in the reciprocal axes of the conventional cell.", "The remaining notes are on the crystal's structure and ground state.", "The gap in r²SCAN is typically 20 to 30% too narrow, by our tests."], "caution": "The crystal's structure or ground state is in some doubt; see the notes after the results.", "structure": {"cell": {"a": 10.395, "b": 8.114, "c": 9.074, "beta": 116.5}, "sites": [["Na", "4e", 0, 0.1351, 0.25], ["Ga", "4c", 0.25, 0.25, 0], ["H", "4d", 0.25, 0.25, 0.5], ["H", "8f", -0.0099, 0.3181, 0.9272], ["B", "4e", 0, 0.5298, 0.25], ["P", "8f", 0.2224, 0.0666, 0.6778], ["O", "8f", 0.0621, 0.3703, 0.9013], ["O", "8f", 0.1108, 0.4205, 0.2484], ["O", "8f", 0.1619, 0.1995, 0.5413], ["O", "8f", 0.1719, 0.1064, 0.11], ["O", "8f", 0.1743, 0.0983, 0.8105]], "relaxed_in": "r²SCAN", "starting_structure": "a measured one from the Crystallography Open Database"}, "values": {"r²SCAN_gap_without_the_coupling_eV": 6.07, "r²SCAN_gap_with_the_coupling_eV": 6.07, "valence_top_at": "near k = (0.86, 0.03, −0.28)", "conduction_bottom_at": "Γ", "valence_spin_splitting_meV": 0, "valence_spin_splitting_coefficient_α_eV_Å": 0, "conduction_spin_splitting_meV": 0, "conduction_spin_splitting_coefficient_α_eV_Å": 0}, "ground_state": {"method": "r²SCAN", "program": "dft", "energy_above_hull_meV_per_atom": 0, "magnetic_order": "none"}, "notes_on_the_results": {"notes": ["Without the coupling, neither edge is a threefold level that lies clear of the other bands, so no split-off energy is given.", "The remaining notes are on the crystal's structure and ground state.", "Learned potentials relaxed some other structures of this formula and put them higher, and DFT didn't calculate them, so one may still be lower."]}, "run_times": {"this_property": ["r²SCAN+SOC single point with band energies (36 atoms, 32 k-points, with a search for the band edges over many further k-points): 98 s on 16 vCPUs (Intel Xeon)."]}}